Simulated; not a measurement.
{"fragment": "SiI3", "formula": "SiI3", "face": "TaSi₂(10-12)", "about": "Part of a network of reactions for the thermal atomic layer deposition of TaSi2 on itself. The slab was cut from the crystal at rev-vdW-DF2's lattice (a = 4.800, c = 6.586 Å), and is 7.6 Å thick, with its lowest 52% of atoms held and Si outermost. In rev-vdW-DF2 it had the lowest surface energy of 24 endings of 6 low-index faces that aren't polar, each in its smallest cell, at chemical potentials midway between those of the film's equilibria with its two neighbouring solids. In rev-vdW-DF2's tests of this slab with Cl, CO and an adatom, a finer k-mesh than the energies' moved an energy of adsorption by up to 0.009 eV (0.6%), a wider cell (where the site was the same) by 0.01 eV (0.7%), and more held layers by 0.06 eV (3.8%), where the percentages are of those energies' mean size.", "method": "Plane-wave PAW DFT. rev-vdW-DF2 made the structures and vibrations, from starts that learned potentials proposed, and r²SCAN+rVV10, optB88-vdW and RPBE are single points on those structures. optB88-vdW is close kin to rev-vdW-DF2, so their agreement shows little, and RPBE has no dispersion, so it binds large fragments too weakly. A star marks what is adsorbed. Each fragment is alone in its cell on a clean face, where a film that grows is crowded and rough. Energies are electronic, with no zero-point energy unless they say so. The slab is Ta27Si60, with its lowest 45 atoms held, in a cell of 1.53 nm² by 25 Å, with a dipole correction. Its k-mesh is 2×2 shifted for structures and 3×3 shifted for energies, which are extrapolated from a Gaussian smearing of 0.2 eV. Each energy had a search for lower electronic states. rev-vdW-DF2's also tested for a magnet, and the other methods have spin only where it found one. Free molecules and solids were relaxed in rev-vdW-DF2 too, in cells and meshes of their own, and each method has one cutoff for them and the slab. Atoms count as bonded within 1.22 times the sum of their covalent radii plus 0.1 Å, and hollows of different stacking aren't told apart. Wavenumbers are with the slab held still, so by the reduced mass the stretch of a bond to one of its atoms is too low, by up to about half where that atom is much the lighter.", "search": "The learned potential PET-MAD relaxed 112 starts, which were made by docking it at random sites. It then tried 64 changes to the lowest. Another learned potential relaxed 144 more starts. DFT relaxed 5 of the proposed structures.", "known_errors": ["Against 9 binding energies of H, O and small molecules on Ru, Rh and Ir, derived from measurements, the mean absolute error was 0.33 eV (29% of the mean size) in rev-vdW-DF2, 0.49 (43%) in r²SCAN+rVV10, 0.33 (29%) in optB88-vdW and 0.29 (25%) in RPBE. In rev-vdW-DF2, all of them were too strong. RPBE's error is mostly that of NH₃ and two alkanes, which it binds too weakly or not at all. In rev-vdW-DF2, 7 differences between them of over 0.2 eV (0.61 on average) were 25% off, and 100% had the right sign. So rev-vdW-DF2 missed our pass mark (0.2 eV and 25%, with differences under 50% off and 85% right in sign). Trends between faces are barely tested. No measured case had a halogen, a precursor or a large ligand, or was on Mo or a compound.", "A random 75 early fragments were searched again, about three times as hard and from another seed. In rev-vdW-DF2 that found a state over 0.1 eV lower (3% of a mean formation energy) in 6 of them, by at most 0.8 eV. The larger ones among them had had about 50 to 65 starts on PET-MAD, where later ones have 112."], "first_starts_that_became_something_else_on_PET-MAD": {"SiI2* + I*": 33, "SiI* + 2 I*": 22, "3 I* + Si*": 1}, "formation_energy_eV": {"reaction": "3 HI(g) + SiH4(g) → SiI3* + 3.5 H2(g)", "rev-vdW-DF2": -3.55, "r²SCAN+rVV10": -3.53, "optB88-vdW": -3.58, "RPBE": -2.13, "range": "1.45 eV, 45% of their mean size (0.05 eV without RPBE)", "signs": "agree"}, "in_rev-vdW-DF2": {"bonded": "Si to 1 Ta; I to 1 Si and 1 Ta", "bonds_to_the_slab_Å": {"Si2–Ta(s)": [2.57], "I3–Si(s)": [3.08], "I3–Ta(s)": [3.1]}, "own_bonds_Å": {"I1–Si2": 2.54, "Si2–I3": 2.72, "Si2–I4": 2.53}, "bader_charge_e": -0.45, "bader_charges_e": {"I1": -0.41, "Si2": 0.74, "I3": -0.35, "I4": -0.42}, "work_function_eV": {"clean": 4.94, "with_it": 5.01}, "d_band_centre_of_the_bonded_atoms_when_clean_eV": 0.62, "largest_move_of_a_slab_atom_Å": 0.15, "wavenumbers_cm-1": "18 22 25 48 54 70 72 82 107 209 307 353", "poses_and_their_eV_above_it_on_the_structures_mesh": [["Si to 1 Ta; I to 1 Si and 1 Ta", 0.0], ["Si to 1 Si; I to 1 Si and 1 Ta", 0.37]], "structure_Å": "I1 0.00 0.00 3.20; Si2 1.15 1.75 1.77; I3 -0.56 3.86 1.89; I4 3.01 2.55 3.29; Ta(s) 1.42 1.46 -0.76; Ta(s) 0.01 4.37 -1.11; Si(s) -2.51 3.25 -0.42"}, "doubts": ["Some of these results are doubtful; see the notes after them."], "notes_on_the_results": {"doubts": ["In DFT 2 of its 5 starts didn't stay whole, and the lowest of those became SiI* + 2 I*, so this minimum may be a high and short-lived one, whose energy is no guide to how strongly the face binds it."]}, "run_times": ["a search for a fragment's poses with the learned potential PET-MAD (91 atoms): 473 s on 16 vCPUs (AMD EPYC).", "relaxations with a learned potential, and not DFT (91 atoms): 23 s on one shared H100.", "rev-vdW-DF2 relaxation of a slab, 6 runs (87 to 91 atoms): 36 to 365 s each on 16 vCPUs (AMD EPYC).", "rev-vdW-DF2 single point on a slab, with a search for lower electronic states, 3 runs (87 to 91 atoms): 24 to 477 s each on 16 vCPUs (AMD EPYC).", "r²SCAN+rVV10 single point on a slab, with a search for lower electronic states, 2 runs (87 to 91 atoms): 135 to 237 s each on 16 vCPUs (AMD EPYC).", "optB88-vdW single point on a slab, with a search for lower electronic states, 2 runs (87 to 91 atoms): 43 to 134 s each on 16 vCPUs (AMD EPYC).", "RPBE single point on a slab, with a search for lower electronic states, 2 runs (87 to 91 atoms): 48 to 80 s each on 16 vCPUs (AMD EPYC).", "rev-vdW-DF2 force constants of an adsorbate by finite differences in the DFT code (91 atoms): 907 s on 16 vCPUs (AMD EPYC)."]}